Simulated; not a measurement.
{"subject": "Diffusion of one Ga adatom on bare CoSi₂(111), ending in a Si–Co–Si trilayer", "series": ["Adatoms on bare CoSi₂(111), ending in a Si–Co–Si trilayer, in which the adatom changes", "Ga adatoms on bare faces of compounds and semiconductors, in which the substrate changes"], "substrate": "The cell has Co₂₇Si₅₄ and one adatom, in 11.26 × 11.26 Å at 120°, and is 23.1 Å high. The slab was cut from the bulk crystal, with 3 Si–Co–Si trilayers. The lowest is held at the bulk's places. Its lattice constants are r²SCAN+rVV10's. The clean slab was relaxed in each semilocal method, also from one random shake, which found nothing lower by over 0.02 eV.", "method": {"r²SCAN+rVV10": "Plane-wave PAW in the DFT code, with a cutoff of 510 eV (the middle of a smooth one), 3 × 3 k-points centred on Γ, Gaussian smearing of 0.15 eV extrapolated to zero, and a dipole correction. Sites and saddles were run without spin, unless a test of each found a lower magnetic state. Each site and saddle is converged to 0.03 eV/Å on DFT's own forces, and each saddle's DFT curvature along its path is negative or nearly zero, unless a doubt says otherwise. Forces had an SCF tolerance of 1e-6 eV an atom, which is looser than the default. Each energy had the default, and the program's search for lower electronic states.", "rev-vdW-DF2": "Converged in the same way in the same cell, with a cutoff of 420 eV. r²SCAN+rVV10's points didn't give its barriers, so it had a search of its own, from those paths.", "RPBE": "Converged in the same way in the same cell, with a cutoff of 420 eV. r²SCAN+rVV10's points didn't give its barriers, so it had a search of its own, from those paths.", "search": "The learned potential PET-OMat-S v1.0.0, corrected to this case's 19 r²SCAN+rVV10 points, proposed the structures. From 7 unlike places it found 2 sites and traced 1 path between sites. Exchange with the surface's atoms isn't covered. Every energy here is DFT's, but which sites a saddle joins, and the stability of each point in other directions, rest on that corrected potential.", "left_out": "The energies have no zero-point or thermal part, and no spin–orbit coupling. The cell is neutral, and the surface has no defects but those named."}, "known_errors": ["Against 87 measured barriers on flat faces, mostly of metals, r²SCAN+rVV10's median error is 26% (0.08 eV), more often too high than too low, which misses our mark of 20%. Between cases that share an adatom or a substrate and differ by over 0.1 eV, it has the right order in 169 of 186 pairs, with a mean error of 47% of the mean difference. The measurements have errors too, and those of different laboratories sometimes differ severalfold. Only 9 of them aren't on metals (Ge(001), Si(001), TiO2(110), graphene), and there the median error is 31% (0.09 eV), or 26% in PBEsol.", "Against 26 measured adsorption energies of metal atoms, nearly all on metals, r²SCAN+rVV10's median error is 26% (0.53 eV; always guessing the measured median gives 15%), and it binds too strongly in 21. That misses our mark of 10%.", "A harder search from other starts, begun on another potential, was made for 19 random cases of this sort (4 slower ones, on the less symmetric faces above all, had not ended, and may do worse). It changed 1 of 18 barriers by over 0.03 eV (+0.12 eV), and 3 more had a value in only one of the searches. Rearranged structures are only met by chance, and it met one over 0.1 eV below the usual search's lowest in 4 of those cases. In one its lowest site was 0.1 eV (3%) lower.", "Thicker or wider slabs of this sort weren't tried with an adatom."], "meanings": "An adsorption energy is from the clean slab and the free atom, and is negative where the atom binds. A barrier for hopping is the highest saddle on the lowest route that was found from the adatom's lowest site to a copy of it, less that site's energy. A structure counts as rearranged, and not as a site, if an atom of the slab has left its place, or if the adatom lies over 2 Å below where it would touch the slab from above (by covalent radii).", "energies_eV": {"barrier for hopping, in the easiest direction": {"r²SCAN+rVV10": 0.642}, "adsorption energy": {"r²SCAN+rVV10": -3.832, "rev-vdW-DF2": -3.25, "RPBE": -2.861}}, "not_found": ["rev-vdW-DF2 has no barrier for hopping in the easiest direction, as it didn't converge on a saddle at the top of the path.", "RPBE has no barrier for hopping in the easiest direction, as it didn't converge on a saddle at the top of the path."], "agreement_between_methods": ["The adsorption energy spans 0.971 eV among these 3 methods, or 29% of their mean size.", "They agree on the sign of each energy that more than one of them gives."], "rates_per_second": {"about": "At 25, 100, 250 and 400 °C, for crossing one copy of that saddle from the site that its barrier counts from, by transition-state theory with no tunnelling or recrossing. Every method takes r²SCAN+rVV10's prefactors, which treat the adatom alone, on a held slab, as a quantum harmonic oscillator. The prefactors haven't been checked against measurements, and an error of 0.1 eV in a barrier changes a rate 49-fold at 25 °C and 5.6-fold at 400 °C.", "hopping, in the easiest direction": {"prefactor": "6.5e12, 6.4e12, 6.3e12, 6.3e12 (from vibrations of 4.0, 4.4 and 4.4 THz at the site, and 3.1 and 4.0 THz across the saddle)", "r²SCAN+rVV10": "9.1e1, 1.4e4, 4.1e6, 9.8e7"}}, "routes_in_r²SCAN+rVV10": {"barrier for hopping, in the easiest direction": "Routes of this height span the whole plane. On the corrected potential one of them has 1 move, of 3.8 Å, and advances by (1.9, -3.2) Å."}, "sites_and_saddles_in_r²SCAN+rVV10": {"lowest site": {"nearest_neighbours_A": "3 Si at 2.50, 1 Si at 2.61, 3 Co at 2.68", "height_over_the_clean_slab's_outermost_atom_A": 1.01, "most_displaced_atom_of_the_slab": "Si, by 0.12 Å", "adatom's_Bader_charge_e": 0.31, "adatom's_Hirshfeld_moment_muB": 0.0, "change_in_the_work_function_eV": -0.32, "atoms_around_the_adatom_A": "Ga 0.00 0.00 0.00; Si -1.98 1.14 -1.01; Si 0.00 -2.28 -1.01; Si 1.98 1.14 -1.01; Si 0.00 0.00 -2.61; Co 1.83 -1.06 -1.64; Co 0.00 2.11 -1.64; Co -1.83 -1.06 -1.64"}, "saddle of the hop": {"energy_over_the_lowest_site_eV": 0.642, "nearest_neighbours_A": "1 Co at 2.41, 2 Si at 2.59", "height_over_the_clean_slab's_outermost_atom_A": 1.52, "most_displaced_atom_of_the_slab": "Co, by 0.18 Å", "adatom's_Bader_charge_e": 0.35, "adatom's_Hirshfeld_moment_muB": 0.0, "change_in_the_work_function_eV": -0.23, "adatom's_rough_share_of_the_motion_along_the_path": 0.96, "atoms_around_the_adatom_A": "Ga 0.00 0.00 0.00; Co 0.00 0.43 -2.37; Si 1.93 -0.69 -1.58; Si -1.93 -0.69 -1.58; Si 0.00 2.60 -1.56; Si 0.00 -1.77 -3.00; Si 1.90 1.51 -3.00; Si -1.90 1.51 -3.00; Co 1.87 -2.84 -2.19; Co -1.87 -2.84 -2.19"}, "other site 1": {"energy_over_the_lowest_site_eV": 0.62, "nearest_neighbours_A": "1 Co at 2.39, 3 Si at 2.68", "height_over_the_clean_slab's_outermost_atom_A": 1.47, "most_displaced_atom_of_the_slab": "Co, by 0.24 Å", "adatom's_Bader_charge_e": 0.35, "adatom's_Hirshfeld_moment_muB": 0.0, "change_in_the_work_function_eV": -0.2, "atoms_around_the_adatom_A": "Ga 0.00 0.00 0.00; Co 0.00 0.00 -2.39; Si -1.90 -1.10 -1.53; Si 0.00 2.20 -1.53; Si 1.91 -1.10 -1.53; Si -1.91 1.10 -2.95; Si 0.00 -2.20 -2.95; Si 1.91 1.10 -2.95"}}, "in_the_other_searches": {"rev-vdW-DF2": {"lowest site": {"nearest_neighbours_A": "3 Si at 2.73, 3 Co at 3.11, 1 Si at 3.14", "size_of_the_adatom's_moment_muB": 0.0}}, "RPBE": {"lowest site": {"nearest_neighbours_A": "3 Si at 2.77, 3 Co at 3.16, 1 Si at 3.25", "size_of_the_adatom's_moment_muB": 0.0}}}, "clean_surface": {"work_function_eV": {"r²SCAN+rVV10": 5.36, "rev-vdW-DF2": 5.28, "RPBE": 5.04}}, "free_atom": {"moment_muB": {"r²SCAN+rVV10": 1.0, "rev-vdW-DF2": 1.0, "RPBE": 1.0}}, "run_times": ["r²SCAN+rVV10 relaxation of a clean slab (81 atoms): 831 s on 16 vCPUs (AMD EPYC).", "search for sites and paths on the learned potential PET-OMat-S v1.0.0 (82 atoms): 60 s on 8 vCPUs (AMD EPYC).", "r²SCAN+rVV10 single points that steer the search in the DFT code, 4 runs (82 atoms): 10 to 19 s each on one H100.", "search for sites and paths on the learned potential PET-OMat-S v1.0.0, corrected to the DFT points so far, 11 runs (82 atoms): 129 to 582 s each on 8 vCPUs (AMD EPYC, Intel Xeon).", "r²SCAN+rVV10 points that settle a minimum, and its search for lower states, in the DFT code, 3 runs (82 atoms): 42 to 48 s each on one H100.", "r²SCAN+rVV10 points that settle a saddle, and its search for lower states, in the DFT code (82 atoms): 64 s on one H100.", "r²SCAN+rVV10 single point of a clean slab, with the search for lower states, in the DFT code (81 atoms): 349 s on 16 vCPUs (AMD EPYC).", "r²SCAN+rVV10 states of a free atom in the DFT code (1 atoms): 92 s on 8 vCPUs (AMD EPYC).", "r²SCAN+rVV10 single points for the adatom's vibrations in the DFT code, 2 runs (82 atoms): 19 to 20 s each on one H100.", "rev-vdW-DF2 relaxation of a clean slab, 2 runs (81 atoms): 42 to 301 s each on 16 vCPUs (AMD EPYC).", "rev-vdW-DF2 single point of a clean slab, with the search for lower states, in the DFT code (81 atoms): 312 s on 16 vCPUs (AMD EPYC).", "rev-vdW-DF2 states of a free atom in the DFT code (1 atoms): 117 s on 8 vCPUs (AMD EPYC).", "rev-vdW-DF2 points that settle a minimum, and its search for lower states, in the DFT code (82 atoms): 28 s on one H100.", "rev-vdW-DF2 points that settle a saddle, and its search for lower states, in the DFT code, 3 runs (82 atoms): 91 to 220 s each on one H100.", "rev-vdW-DF2 single points that steer the search in the DFT code, 2 runs (82 atoms): 16 s each on one H100.", "RPBE relaxation of a clean slab, 2 runs (81 atoms): 31 to 265 s each on 16 vCPUs (AMD EPYC, Intel Xeon).", "RPBE single point of a clean slab, with the search for lower states, in the DFT code (81 atoms): 216 s on 16 vCPUs (AMD EPYC).", "RPBE states of a free atom in the DFT code (1 atoms): 42 s on 8 vCPUs (AMD EPYC).", "RPBE points that settle a minimum, and its search for lower states, in the DFT code (82 atoms): 34 s on one H100.", "RPBE points that settle a saddle, and its search for lower states, in the DFT code, 4 runs (82 atoms): 33 to 143 s each on one H100.", "RPBE single points that steer the search in the DFT code, 2 runs (82 atoms): 9 to 22 s each on one H100."]}